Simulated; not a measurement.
{"series": "recombinative desorption, as the reaction changes (crystal: Si; face: (001)-2×1; cover of the other sites: H; site: neighbouring atoms of two dimers in one row; top layers: with its top layer of Ge)", "what_changes": "the reaction", "about": "These values are gathered from the members' own records, and the series may have further members that aren't given here. A pair of members is compared in the methods that have both. The methods disagree on it if two put it in opposite orders, each by more than any stated margin, and it's otherwise too close to tell if one is within that margin. Signs are counted likewise. A percentage is null where the mean size is within the margin. Agreement between methods doesn't show that they're right.", "quantities": [{"quantity": "the reaction energy, in eV", "methods_and_checks": ["Plane-wave PAW DFT on slabs in the DFT code, with no zero-point terms. A learned potential proposed the structures, r²SCAN+rVV10 converged them, and any other method is a single point on those. This sort of step missed our check against measurements. Against 6 measured barriers to the desorption of H₂ from Si, Ge and diamond, and of HCl and HBr from Ge, with zero-point terms added and the lowest of our mechanisms for each, r²SCAN+rVV10 was off by 0.33 eV on average (15% of their mean size), and too high in 4. On the same structures the error was 0.34 eV (15%) in HSE06-D3(BJ), 0.43 eV (19%) in rev-vdW-DF2, 0.49 eV (21%) in RPBE. Of 8 differences over 0.3 eV between those cases, r²SCAN+rVV10 had the right sign in 8, and was off by 0.63 eV (39%) on average. Most of the references rest on desorption peaks with an assumed prefactor, and are uncertain by about 15%. The largest misses, on diamond, are each for one mechanism. RPBE has no dispersion term, so can put a state that dispersion binds, as it does a large adsorbed molecule, far too high. The methods' agreement is therefore also counted without it."], "members": [{"member": "Cl* + H* → HCl(g), at neighbouring atoms of two dimers in one row (Ge–Cl and Ge–H)", "r²SCAN+rVV10": 2.41, "HSE06-D3(BJ)": 2.44, "rev-vdW-DF2": 2.24, "RPBE": 1.92}, {"member": "H* + H* → H₂(g), at neighbouring atoms of two dimers in one row (Ge–H and Ge–H)", "r²SCAN+rVV10": 1.73, "HSE06-D3(BJ)": 1.78, "rev-vdW-DF2": 1.53, "RPBE": 1.39}], "agreement": {"margin": 0.03, "all methods but RPBE": {"on_each_member's_sign": {"agree": 2, "disagree": 0}, "on_each_pair's_order": {"agree": 1, "disagree": 0}}, "all methods": {"on_each_member's_sign": {"agree": 2, "disagree": 0}, "on_each_pair's_order": {"agree": 1, "disagree": 0}}, "HSE06-D3(BJ) against r²SCAN+rVV10": {"on_each_member's_sign": {"agree": 2, "disagree": 0}, "on_each_pair's_order": {"agree": 1, "disagree": 0}, "mean_difference": 0.04, "mean_absolute_difference_as_percent_of_the_mean_size": 1.9, "mean_absolute_difference_in_changes_between_members_as_percent_of_their_mean_size": 2.9}, "rev-vdW-DF2 against r²SCAN+rVV10": {"on_each_member's_sign": {"agree": 2, "disagree": 0}, "on_each_pair's_order": {"agree": 1, "disagree": 0}, "mean_difference": -0.185, "mean_absolute_difference_as_percent_of_the_mean_size": 8.9, "mean_absolute_difference_in_changes_between_members_as_percent_of_their_mean_size": 4.4}, "RPBE against r²SCAN+rVV10": {"on_each_member's_sign": {"agree": 2, "disagree": 0}, "on_each_pair's_order": {"agree": 1, "disagree": 0}, "mean_difference": -0.415, "mean_absolute_difference_as_percent_of_the_mean_size": 20.0, "mean_absolute_difference_in_changes_between_members_as_percent_of_their_mean_size": 22.1}}}]}